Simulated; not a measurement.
{"formula": "CaMg(CO3)2", "space_group": "R-3", "property": "point defect", "of": {"defect": "Pm on Ca's site"}, "method": {"name": "r²SCAN supercell at one k-point, searched from several starting structures in PBEsol, relaxed in VASP, given its energies by single points in our DFT code, corrected for its size, and set against HSE06's band edges, with the 4f electrons of Pm held in the core, as many as Pm³⁺ has", "program": "VASP 6.6.1 for the supercells' structures, with our DFT code for their energies, our DFT code for the band edges and the permittivity, and pydefect 0.10.1 for the correction", "known_error": "This sort of defect wasn't checked systematically, but donors' levels deeper than 0.1 eV were 0.4 eV from measured ones on average, and anion vacancies' 0.6 eV; any level at which the 4f shell of Pm gains or loses an electron is missing, and so is any charge that needs one; formation energies were 0.5 eV off for Schottky and Frenkel pairs, nearly all in halides, and a like calculation of neutral oxygen vacancies was 0.8 eV off. All those tests but the oxygen vacancies' had VASP's energies for the supercells, and not our DFT code's. The cells weren't relaxed again in our DFT code, which would usually change the energies only slightly. A capture's relaxation and emission peak are more sensitive to that."}, "notes": ["Charges from +1 to −3 were calculated, in a supercell of 80 atoms whose images lie 9.6 Å apart. There, at one mean-value k-point, away from Γ, VASP relaxed 15 defect structures with PBEsol, and then, with r²SCAN, the best at each charge that the defect held. A relaxation stops, often at its first step in the second functional, once it is predicted to gain under 4 meV more in the first or 8 meV in the second, and that gain is counted. One that runs out of steps may have up to 50 meV left. The size correction (after Kumagai and Oba) uses a static permittivity of 6.4 to 8.0 by axis.", "The 4f electrons of Pm are held in the core, so any band edge, level or trapping that they would bring is left out.", "The remaining notes are on the crystal's structure and ground state.", "The gap in r²SCAN is typically 20 to 30% too narrow, by our tests."], "caution": "Some of these results are doubtful; see the notes after them.", "structure": {"cell": {"a": 4.81, "c": 15.937}, "sites": [["Ca", "3a", 0, 0, 0], ["Mg", "3b", 0, 0, 0.5], ["C", "6c", 0, 0, 0.2427], ["O", "18f", 0.0342, 0.2826, 0.2437]], "relaxed_in": "r²SCAN", "starting_structure": "a measured one from the Crystallography Open Database"}, "values": {"host_band_gap_eV": 7.21, "stable_charges": [1, 0, -1, -2, -3], "transition_levels": [{"charges": "+1/0", "above_valence_band_eV": 5.39, "below_conduction_band_eV": 1.82}, {"charges": "0/-1", "above_valence_band_eV": 5.68, "below_conduction_band_eV": 1.53}, {"charges": "-1/-2", "above_valence_band_eV": 6.71, "below_conduction_band_eV": 0.5}, {"charges": "-2/-3", "above_valence_band_eV": 6.89, "below_conduction_band_eV": 0.32}], "formation_energy_with_fermi_level_at_valence_band_top_eV": {"+1": -2.85, "0": 2.54, "-1": 8.22, "-2": 14.93, "-3": 21.82}, "formation_energy_with_fermi_level_in_mid_gap_eV": 0.76, "growth_for_these_energies": {"favours_the_defect": "most", "chemical_potentials_from_elements_at_0_K_eV": {"Pm": -5.73, "Ca": -4.7}, "in_equilibrium_with": ["elemental C", "solid MgCO₃ from the Materials Project", "solid Pm₂(CO₃)₃ (structure by analogy)", "solid Pm₂O₂(CO₃) (structure by analogy)"]}, "unpaired_electrons_outside_4f_shells": {"+1": 0, "0": 1, "-1": 0, "-2": 1, "-3": 0}, "capture_of_a_carrier": {"charge_before": 0, "captures": "hole", "zero_phonon_line_eV": 5.39, "relaxation_energy_eV": 2.52, "mean_phonon_energy_meV": 94, "huang_rhys_factor": null, "classical_barrier_to_nonradiative_capture_eV": 0.81, "emission_peak_if_radiative_eV": 2.87, "emission_width_at_300_K_eV": 1.17}}, "ground_state": {"method": "r²SCAN", "program": "our DFT code", "energy_above_hull_meV_per_atom": 0, "magnetic_order": "none"}, "notes_on_the_results": {"notes": ["Aligned by the mean electrostatic potential, HSE06's valence-band top lies 0.92 eV below r²SCAN's, and its conduction-band bottom 0.47 eV above r²SCAN's, whose gap is 5.83 eV with the supercell's settings. Unless it is said below, a deep level stays put while those edges move, so its depth changes by that edge's shift.", "The formation energies and levels are from single points in our DFT code with r²SCAN, at the same k-point, on the structures that VASP relaxed: the perfect cell's and the defect's at charges of +1, 0, −1, −2 and −3. The elements' energies are our DFT code's too, as the chemical potentials are. The structures, the spins, the orbitals that decide which states count and the relaxation that follows a capture are VASP's. So are r²SCAN's own gap and band edges above, and the energy by which the perfect crystal traps a carrier, which therefore compares only roughly with the energies here. Our DFT code holds the 4f electrons of Pm in the core too, with an f projector that was set by agreement with VASP.", "At a charge of +1, it has 6 O at 2.37 to 2.40 Å, where Ca had 6 O at 2.38 Å. At a charge of 0, with one unpaired electron and 61% of the atoms' spin on one C, it has 7 O at 2.33 to 2.52 Å, where Ca had 6 O at 2.38 Å, and lies 0.3 Å off the site. At a charge of −1, it has 7 O at 2.27 to 2.64 Å, where Ca had 6 O at 2.38 Å, and lies 0.5 Å off the site. At a charge of −2, with one unpaired electron and 44% of the atoms' spin on one C, it has 7 O at 2.29 to 2.65 Å and 1 C at 2.69 Å, where Ca had 6 O at 2.38 Å, and lies 0.6 Å off the site. At a charge of −3, it has 5 O at 2.27 to 2.70 Å and 2 C at 2.41 to 2.47 Å, where Ca had 6 O at 2.38 Å (of which 1 O is now 2.84 Å away), and lies 0.7 Å off the site.", "At a charge of 0 the defect can capture a hole from the valence-band top, which frees 5.39 eV. The atoms then move, by 6.3 amu^½ Å in mass-weighted distance, and give 2.52 eV to phonons, so the emission peaks at 2.87 eV. Of that relaxation, 0.36 eV is the correction for the cell's size, mostly for the ions' polarisation beyond it. The motion and its forces are only those within the cell. By the forces that set off that motion, the phonons' mean energy is 94 meV, and so the Huang–Rhys factor is 27. That makes the band 1.14 eV wide at half its height in the cold, and 1.17 eV at 300 K. The two states' parabolas cross 0.81 eV up, which is the classical barrier to capture without light. Any error in HSE06's gap passes into these energies. Stiff modes rule the phonons' mean energy, and far softer ones the atoms' motion, so that Huang–Rhys factor can't be trusted. This isn't the light of a transition within Pm's own d or f shells, which wasn't calculated. The hole is taken from its band's edge, though by this method it first traps itself in this crystal, by 1.05 eV, which would lower the zero-phonon line by as much. In our tests in GaN, this method's emission peaks were 0.15 to 0.9 eV too low.", "O₂ is taken as no richer than at 1000 K and 1 bar, and all else is at 0 K. With the Fermi level less than 2.85 eV above the valence-band top its energy is below zero, so it would form until it had pushed the Fermi level back.", "The size correction reaches 2.2 eV, so the energy at a charge of −3 is less sure. The level (−2/−3) lies inside r²SCAN's own conduction band, and would leave the gap if it moved with that edge to HSE06's. By this method, the last electron at a charge of −1, −2 and −3 is bound hardly more deeply, if at all, than one that traps itself in the perfect crystal, which gains 1.54 eV with its self-interaction avoided. So it may belong or pass to the host, and those charges may not be stable. The charge −2 is stable by only 0.09 eV, which is within this method's error, so it may not be stable at all. Only the nearest neighbours are listed, so longer bonds may be left out. HSE06 often makes so wide a gap too narrow, by a few tenths of an eV or, in the widest, by over 2 eV, so levels may lie further from one edge or both than is given, and one just inside the true gap may be missed. The edges' error also passes into the formation energies of charged states, and of those with a shallow or localised carrier."]}, "run_times": {"this_property": ["Our DFT code, r²SCAN single point, 2 runs: 5 s (10 atoms, 98 k-points) and 19 s (80 atoms, 1 k-point) on 4 vCPUs.", "Our DFT code, r²SCAN single point, 5 runs (80 atoms, 1 k-point): from 8 s (charged cell) to 13 s (spin-polarised, charged cell) on 16 vCPUs (Intel Xeon), summing to 52 s.", "Our DFT code, HSE06 single point with band energies (10 atoms, 4×4×4 k-mesh, bands at 3 k-points): 19 s on 16 vCPUs (AMD EPYC).", "Our DFT code, r²SCAN single point with band energies (10 atoms, 196 k-points, bands at 4 k-points): 6 s on 4 vCPUs (AMD EPYC).", "Our DFT code, r²SCAN DFPT Γ-point phonons, permittivity and Born charges with their ground state (10 atoms, 98 k-points, further k-points of its own for the field's response): 12 s on 16 vCPUs (AMD EPYC).", "pydefect, finite-size charge corrections, 18 runs: 2 to 4 s each on 4 vCPUs, summing to 42 s.", "Its runs, timed or not, include those on the perfect crystal, and any on an element, but not those behind its hull of competing phases."]}}